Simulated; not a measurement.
{"material": "amorphous La₂Si₂O₇", "defect": "Ba in place of La", "method": "These results are calculated by density functional theory, in the hybrid HSE06 unless a key names another functional. The film is modelled by 6 periodic cells, with no surface, which were chosen from 8 for a low energy, a wide gap and few dangling bonds. First the learned potential PET-MAD-S 1.6 quenched them from the melt at about 70 K/ps, with springs to keep hot anions from pairing. r²SCAN then aged each by keeping whichever of over 100 local disturbances lowered it, and r²SCAN+rVV10 relaxed it to zero stress. Plain r²SCAN then relaxed its atoms once more. Each site is a random La atom of a cell. The film only relaxes about the defect, and isn't melted or annealed with it, so an impurity that was there during growth may be bonded otherwise. Our plane-wave PAW DFT code relaxed each charge at fixed volume and spin, first in r²SCAN (500 eV) from distorted starts and from the neighbouring charges' structures, and then in HSE06 (450 eV) from the best of those, at Γ. Spin–orbit coupling and zero-point motion are left out. Charged cells have Kumagai and Oba's correction, and vertical levels that of Gake et al., both in our own code, with the film's dielectric constants from perturbation theory in r²SCAN, at Γ in one to three of its cells.", "known_error": "In our tests, mostly on vacancies, H and main-group guests in oxides and nitrides, a site's thermodynamic level in HSE06 moved by 0.05 eV in VASP at the same structures (root mean square), by 0.2 in a cell four times as large, and by 0.2 with 60% more starts, which moved a mean of six sites by 0.1. Most hardly moved, and a few by 1 eV or more. Those starts moved HSE06's vertical levels by 0.4 eV, and formation energies in both HSE06 and r²SCAN by 0.2, apart from two sites in Si₃N₄. Where we compared them, HSE06's gaps of such cells lay from about 1.5 eV under measured ones (SiO₂ and AlN) to about 1 over (Nb₂O₅), so whether a level near an edge is in a real film's gap isn't settled.", "check_against_measurements": "In HSE06, eleven vertical levels in amorphous oxides were 0.9 eV from measured absorption, photoemission and detrapping energies (root mean square), which misses our bar of 0.6, though an absorption also has the attraction that these leave out. The error in a change was 1.2 eV, against 2.1 for predicting none. HSE06's thermodynamic levels in two silicate glasses failed against redox potentials in melts: under 80% of pairs were in order, and changes were worse than predicting none. A melt compensates each charge and these cells don't, and the errors follow the defect's charge, by about 1 eV for each unit.", "definitions": "A level is the Fermi level at which two relaxed charges are equal in energy, whatever barrier lies between them. A vertical level keeps the atoms of its first charge, and has no attraction between electron and hole. Each method's edges are its own highest filled and lowest empty levels of the same cell with nothing added. They can be tail states, and they and the film's own traps can lie on the miscoordinated atoms that a fast quench leaves. U is the level at which a charge gains an electron less that at which it loses one. It is given only at sites where every carrier is on or beside the defect, and the spin on the Ba changes in both steps with no bond between anions made or broken, so its mean needn't be the difference of the mean levels. A carrier counts as spread if under about half of it lies in a sphere of 15 atoms' volume. So small a cell can't hold a shallow, hydrogen-like state. A state with no unpaired electron is spin-restricted. Each method has its own state of each charge, which is the lowest that it found, except that one with a spread carrier has to be 0.7 eV lower to count, and one with a carrier trapped elsewhere 0.5 eV. Charges that weren't tried can be lower, as the film itself can trap further carriers. A bond is any contact within 0.45 Å of the covalent radii's sum that no third atom bridges at over 80°. Formation energies have the Fermi level at the method's own valence edge, and exchange atoms with bcc Ba and double hcp La. They leave out what the glass itself gained, where undoing the defect shows a gain. If the Ba held all the change, its formal valence would be the charge plus 3.", "charges_tried": ["0", "−1"], "sites": 6, "levels": [{"charges": "0/−1", "above_valence_edge_in_hse06_ev": {"mean": 1.12, "standard_deviation": 0.31, "sites": 6}, "below_conduction_edge_in_hse06_ev": {"mean": 4.72, "standard_deviation": 0.37, "sites": 6}, "above_valence_edge_by_site_in_hse06_ev": [1.22, 0.59, 1.23, 1.5, 0.96, 1.2], "above_valence_edge_where_all_carriers_are_on_or_beside_the_defect_in_hse06_ev": {"mean": 1.0, "standard_deviation": 0.3, "sites": 4}, "above_valence_edge_in_r2scan_ev": {"mean": 0.49, "standard_deviation": 0.13, "sites": 6}, "notes_on_hse06": ["At 4 of the 6 sites the spin changes on the atoms beside the Ba, and hardly on the Ba itself.", "At 2 of the 6 sites a carrier lies mainly on the film's atoms beyond the defect's first neighbours at charge 0, in a trap that the film has anyway or that the defect made."]}], "vertical_levels": [{"from_charge": "0", "to_charge": "−1", "above_valence_edge_in_hse06_ev": {"mean": 3.05, "standard_deviation": 0.28, "sites": 4}, "below_conduction_edge_in_hse06_ev": {"mean": 2.83, "standard_deviation": 0.37, "sites": 4}, "above_valence_edge_by_site_in_hse06_ev": [3.13, 2.65, 3.32, null, 3.1, null], "notes_on_hse06": ["At 2 of the 6 sites there is no value, as a carrier lay away from the defect, the orbital nearest the gap wasn't the defect's, the changed state wasn't found on it, or a calculation failed. The mean leaves such sites out."]}], "states_in_hse06": [{"charge": "0", "sites_by_where_its_carriers_lie": {"on or beside the defect": 4, "some trapped elsewhere in the film": 2}, "sites_where_it_is_the_lowest_of_the_charges_tried_somewhere_in_the_gap": 6, "sites_by_unpaired_electrons": {"1": 6}, "sites_by_element_with_most_spin": {"O": 6}, "the_guests_spin_and_bonds_are_of": "the 4 of these sites with no carrier elsewhere", "spin_on_the_added_Ba_where_the_state_has_unpaired_electrons": {"mean": 0.01, "standard_deviation": 0.02, "sites": 4}, "bonds_of_the_added_Ba": {"O": {"mean_number": 7.8, "mean_length_angstrom": 2.76}}, "formation_energy_in_r2scan_ev": {"mean": 3.77, "standard_deviation": 0.34, "sites": 6}}, {"charge": "−1", "sites_where_it_is_the_lowest_of_the_charges_tried_somewhere_in_the_gap": 6, "sites_by_unpaired_electrons": {"0": 6}, "bonds_of_the_added_Ba": {"O": {"mean_number": 7.2, "mean_length_angstrom": 2.75}}, "formation_energy_in_r2scan_ev": {"mean": 4.26, "standard_deviation": 0.26, "sites": 6}}], "film": {"cells": 6, "atoms_in_a_cell": {"La": 20, "O": 70, "Si": 20}, "atoms_of_all_its_cells_by_number_of_bonds_in_r2scan": {"La": {"6": 12, "7": 42, "8": 59, "9": 7}, "O": {"2": 26, "3": 247, "4": 147}, "Si": {"4": 120}}, "density_in_r2scan_rvv10_g_per_cm3": 4.7, "static_dielectric_constant_in_r2scan": 13.55, "electronic_dielectric_constant_in_r2scan": 3.26, "gap_in_hse06_ev": 5.83, "gap_in_r2scan_ev": 4.61, "cells_found_to_trap_one_hole_stably_with_nothing_added_in_hse06": "6 of 6", "level_of_that_hole_above_valence_edge_in_hse06_ev": {"mean": 1.02, "standard_deviation": 0.19, "sites": 6}, "cells_found_to_trap_one_electron_stably_with_nothing_added_in_hse06": "6 of 6", "level_of_that_electron_above_valence_edge_in_hse06_ev": {"mean": 5.15, "standard_deviation": 0.28, "sites": 6}}, "run_times": ["a batch of r²SCAN relaxations in our DFT code, 52 runs (110 atoms): 13 to 536 s each on 16 vCPUs (AMD EPYC, Intel Xeon).", "a batch of HSE06 relaxations in our DFT code, 26 runs (110 atoms): 51 to 1,812 s each on 16 vCPUs (AMD EPYC, Intel Xeon).", "a batch of HSE06 single points in our DFT code, 4 runs (110 atoms): 47 to 4,218 s each on 16 vCPUs (AMD EPYC)."]}